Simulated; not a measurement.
{"series": "Core levels of the products of the adsorption of ethyl compounds, EtX, on bare Co(0001)", "what_changes": "the head group X", "about": "These values are gathered from the members' own records, and the series may have further members that aren't given here. A pair of members is compared in the methods that have both. The methods disagree on it if two put it in opposite orders, each by more than any stated margin, and it's otherwise too close to tell if one is within that margin. Signs are counted likewise. A percentage is null where the mean size is within the margin. Agreement between methods doesn't show that they're right.", "quantities": [{"quantity": "shift of the named atom's line from the free molecule's, in eV", "methods_and_checks": ["Plane-wave PAW DFT in VASP 6.6.1, as the difference of total energies with and without a core hole, corrected on a surface for the hole's periodic images. Each functional takes the same structure, which r²SCAN+rVV10 in our DFT code relaxed, mostly from a learned potential's proposal. Each element's binding energies are tied to one measured line, so the functionals' agreement on their size shows little, and it's their changes between members that test them. The runs have a frozen core, and on our test molecules r²SCAN's 2p shifts of Al, Si, P and S were on average 6 to 7% larger than all-electron PySCF's, by up to 0.6 eV, and some metals' were off by as large a share or more. A small shift whose initial- and final-state parts nearly cancel can be off by a larger one. A member with unlike atoms of an element gives the sort that its note names. Unless the quantity names an element, that atom can be of another element from one member to the next, as the one that binds comes first. Outside metals each face has its own zero, its vacuum level, so a change of binding energy between faces includes that of their potentials, and spectra wouldn't show it as it stands. Members can differ in their site and coverage, and their own records have the known errors."], "members": [{"member": "EtSH", "note": "2p3/2 of S in C2H5S, bonded to C, and to 3 Co of the surface; counted from free EtSH's S bonded to H and C; its sort is unchecked against measurements", "r²SCAN": -1.99, "RPBE": -2.13, "PBEsol": -1.79}, {"member": "EtI", "note": "3d5/2 of I, bonded to 3 Co of the surface; counted from free EtI's I bonded to C; its sort is unchecked against measurements", "r²SCAN": -1.66, "RPBE": -1.85, "PBEsol": -1.61}], "agreement": {"margin": 0.1, "all methods": {"on_each_member's_sign": {"agree": 2, "disagree": 0}, "on_each_pair's_order": {"agree": 1, "disagree": 0}}, "RPBE against r²SCAN": {"on_each_member's_sign": {"agree": 2, "disagree": 0}, "on_each_pair's_order": {"agree": 1, "disagree": 0}, "mean_difference": -0.165, "mean_absolute_difference_as_percent_of_the_mean_size": 9.0, "mean_absolute_difference_in_changes_between_members_as_percent_of_their_mean_size": 15.2}, "PBEsol against r²SCAN": {"on_each_member's_sign": {"agree": 2, "disagree": 0}, "on_each_pair's_order": {"agree": 1, "disagree": 0}, "mean_difference": 0.125, "mean_absolute_difference_as_percent_of_the_mean_size": 6.8, "mean_absolute_difference_in_changes_between_members_as_percent_of_their_mean_size": 45.5}}}, {"quantity": "C 1s binding energy from the Fermi level, in eV", "methods_and_checks": ["Plane-wave PAW DFT in VASP 6.6.1, as the difference of total energies with and without a core hole, corrected on a surface for the hole's periodic images. Each functional takes the same structure, which r²SCAN+rVV10 in our DFT code relaxed, mostly from a learned potential's proposal. Each element's binding energies are tied to one measured line, so the functionals' agreement on their size shows little, and it's their changes between members that test them. The runs have a frozen core, and on our test molecules r²SCAN's 2p shifts of Al, Si, P and S were on average 6 to 7% larger than all-electron PySCF's, by up to 0.6 eV, and some metals' were off by as large a share or more. A small shift whose initial- and final-state parts nearly cancel can be off by a larger one. A member with unlike atoms of an element gives the sort that its note names. Unless the quantity names an element, that atom can be of another element from one member to the next, as the one that binds comes first. Outside metals each face has its own zero, its vacuum level, so a change of binding energy between faces includes that of their potentials, and spectra wouldn't show it as it stands. Members can differ in their site and coverage, and their own records have the known errors."], "members": [{"member": "EtSH", "note": "1s of C in C2H5S, bonded to 2 H, C and S; its sort is unchecked against measurements", "r²SCAN": 284.9, "RPBE": 284.84, "PBEsol": 284.85}, {"member": "EtI", "note": "1s of C in C2H5, bonded to 2 H and C, and to 3 Co of the surface; its sort is unchecked against measurements", "r²SCAN": 284.1, "RPBE": 284.24, "PBEsol": 284.31}], "agreement": {"margin": 0.1, "all methods": {"on_each_member's_sign": {"agree": 2, "disagree": 0}, "on_each_pair's_order": {"agree": 1, "disagree": 0}}, "RPBE against r²SCAN": {"on_each_member's_sign": {"agree": 2, "disagree": 0}, "on_each_pair's_order": {"agree": 1, "disagree": 0}, "mean_difference": 0.04, "mean_absolute_difference_as_percent_of_the_mean_size": 0.0, "mean_absolute_difference_in_changes_between_members_as_percent_of_their_mean_size": 25.0}, "PBEsol against r²SCAN": {"on_each_member's_sign": {"agree": 2, "disagree": 0}, "on_each_pair's_order": {"agree": 1, "disagree": 0}, "mean_difference": 0.08, "mean_absolute_difference_as_percent_of_the_mean_size": 0.0, "mean_absolute_difference_in_changes_between_members_as_percent_of_their_mean_size": 32.5}}}, {"quantity": "shift from the substrate's own line, of a surface atom that the species has changed, in eV", "methods_and_checks": ["Plane-wave PAW DFT in VASP 6.6.1, as the difference of total energies with and without a core hole, corrected on a surface for the hole's periodic images. Each functional takes the same structure, which r²SCAN+rVV10 in our DFT code relaxed, mostly from a learned potential's proposal. Each element's binding energies are tied to one measured line, so the functionals' agreement on their size shows little, and it's their changes between members that test them. The runs have a frozen core, and on our test molecules r²SCAN's 2p shifts of Al, Si, P and S were on average 6 to 7% larger than all-electron PySCF's, by up to 0.6 eV, and some metals' were off by as large a share or more. A small shift whose initial- and final-state parts nearly cancel can be off by a larger one. A member with unlike atoms of an element gives the sort that its note names. Unless the quantity names an element, that atom can be of another element from one member to the next, as the one that binds comes first. Outside metals each face has its own zero, its vacuum level, so a change of binding energy between faces includes that of their potentials, and spectra wouldn't show it as it stands. Members can differ in their site and coverage, and their own records have the known errors."], "members": [{"member": "EtSH", "note": "2p3/2 of surface Co bonded to 9 Co, and to S of the species; its own record has a doubt; its sort is unchecked against measurements", "r²SCAN": -0.09, "RPBE": -0.11, "PBEsol": -0.12}, {"member": "EtI", "note": "2p3/2 of surface Co bonded to 9 Co, and to 2 C of the species; its own record has a doubt; its sort is unchecked against measurements", "r²SCAN": -0.05, "RPBE": -0.12, "PBEsol": -0.12}], "agreement": {"margin": 0.1, "all methods": {"on_each_member's_sign": {"agree": 0, "disagree": 0, "too_close_to_tell": 2}, "on_each_pair's_order": {"agree": 0, "disagree": 0, "too_close_to_tell": 1}}, "RPBE against r²SCAN": {"on_each_member's_sign": {"agree": 0, "disagree": 0, "too_close_to_tell": 2}, "on_each_pair's_order": {"agree": 0, "disagree": 0, "too_close_to_tell": 1}, "mean_difference": -0.045, "mean_absolute_difference_as_percent_of_the_mean_size": null, "mean_absolute_difference_in_changes_between_members_as_percent_of_their_mean_size": null}, "PBEsol against r²SCAN": {"on_each_member's_sign": {"agree": 0, "disagree": 0, "too_close_to_tell": 2}, "on_each_pair's_order": {"agree": 0, "disagree": 0, "too_close_to_tell": 1}, "mean_difference": -0.05, "mean_absolute_difference_as_percent_of_the_mean_size": null, "mean_absolute_difference_in_changes_between_members_as_percent_of_their_mean_size": null}}}]}